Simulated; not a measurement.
{"material": "amorphous SiO₂/largely crystalline HfO₂ with an oxide layer of 75% La and 25% Ga", "family": "dipole layers between amorphous silica and largely crystalline hafnia", "design": {"dopant": "La", "codopant": "Ga", "share": 25}, "added_cations_1e14_per_cm2": {"Ga": 1.81, "La": 5.44}, "method": "Learned potentials made this structure. NEP89 quenched the two films, and PET-MAD relaxed them, and then, with every mass set to 25 u, melted the middle of the stack at 5000 K, held it at 3200 K for 4.5 ps, cooled it to 1400 K in 9 ps and then to 100 K, and relaxed it. r²SCAN at 500 eV (PAW, Γ point, dipole correction) then relaxed it for up to 12 steps, towards 0.12 eV/Å. Atoms tagged 0 stayed where the potentials put them, and those tagged 2 moved as one body. The undoped stacks' and crystalline oxides' values were calculated beforehand in the DFT code, with the same PAW files. A threshold shift is the vacuum step of a blank, which is the same stack with a layer of HfO₂, less this stack's.", "check_against_measurements": "This method missed its check: for six elements, differences between mean shifts were 0.32 V off, where 0.25 was allowed and predicting no change gives 0.44. That supports a large change's direction, and not its size. The other quantities are unchecked. No measured shift was compared for Ga.", "limits": "There is no silicon channel, gate metal or fixed charge, and the layer was put at the interface by hand. The potentials have no explicit long-range electrostatics. PET-MAD's energies favour large dipoles more than r²SCAN's do, so it probably exaggerates differences between layers. The slab's free faces can set its gap. The melt's height is fixed by an assumed volume for each oxide, which the added thickness mostly repeats.", "note": "This is one small glass. Its step scatters from glass to glass by 0.6 to 1.2 V, depending on the layer, so only the mean of many is a prediction. A state's shares are as the DFT code divides it among the atoms, and another division would give other shares.", "zero_of_the_shifts": "The blank only adds HfO₂ to HfO₂, which should shift nothing, yet its vacuum step lies 0.26 ± 0.05 V from that of the stack with no layer, for an unknown cause. So the zero of these shifts is unsure by about that much, and those from the blank were mostly more negative than the measured ones.", "threshold_shift_of_all_cells_V": {"mean": -0.557, "standard_error": 0.062, "cells": 128, "mean_from_the_stack_with_no_layer": -0.292}, "r2SCAN": {"vacuum_step_hafnia_less_silica_eV": -0.729, "slab_gap_eV": 3.926, "highest_filled_state_shares": {"O": 0.95, "Si": 0.0, "Hf": 0.05, "La": 0.0, "Ga": 0.0}, "lowest_empty_state_shares": {"O": 0.48, "Si": 0.02, "Hf": 0.25, "La": 0.23, "Ga": 0.03}, "threshold_shift_V": -0.623, "largest_force_left_eV_per_angstrom": 0.065, "dopants": {"Ga": {"effective_coordination_number": 5.5, "oxygen_bond_angstrom": 1.981, "share_of_its_oxygens_on_Si": 0.25, "share_of_its_oxygens_on_Hf": 1.0}, "La": {"effective_coordination_number": 5.28, "oxygen_bond_angstrom": 2.415, "share_of_its_oxygens_on_Si": 0.44, "share_of_its_oxygens_on_Hf": 0.74}}, "Si_O_Si_bridges": 39, "oxygens_on_one_Si": 18, "O_O_bonds": 0}, "structure_from_the_learned_potentials": {"cell_angstrom": [10.5, 10.5, 29.0], "elements": "O O O O Si O O Si O Si O Si O O O O O Si Si O O Si Si Si O Si O O O Si O O O Si Si O O O Si O Si O O Si O Si O O Si O O O O O Si O O O O O O Si O Si Si O O O Si O O Si O O Hf O O O O O Hf O Hf Hf O O O Hf Hf O Hf Hf O O Hf Hf O O O O O O O O O Hf O O Hf Hf O O O O O O O Hf O O O Hf Hf Hf O Hf Hf O O O Hf O O O Hf O O O Hf O Hf O Hf O La O Ga La O La La Ga O O O O O La La O O O O O", "tags": "11101010110011101010101001111111010100000111000000000001100111001111000111221212221211212222211111112212122121221211212111211122221221122111212211111111111111111111", "positions_angstrom": [[2.377, 1.057, 14.273], [7.624, 8.054, 9.917], [5.988, 5.291, 12.727], [5.884, 2.443, 5.639], [10.06, 2.612, 10.542], [0.564, 1.267, 5.554], [10.175, 0.202, 15.21], [8.22, 1.629, 8.439], [8.726, 5.828, 9.144], [5.511, 3.729, 12.714], [4.979, 0.571, 7.404], [3.121, 4.092, 7.822], [5.179, 6.722, 10.207], [0.695, 8.968, 10.257], [0.408, 7.824, 12.794], [8.508, 2.124, 5.399], [7.583, 10.056, 15.176], [9.2, 8.319, 6.016], [1.334, 7.913, 9.19], [8.0, 7.351, 5.41], [5.595, 1.024, 9.961], [5.835, 0.018, 8.657], [2.782, 8.451, 16.669], [1.862, 1.843, 8.916], [3.276, 1.653, 5.77], [3.89, 6.595, 9.224], [8.603, 2.065, 9.975], [3.36, 5.061, 9.124], [10.461, 4.064, 9.973], [9.957, 5.593, 10.139], [4.815, 3.255, 11.296], [0.623, 6.492, 9.452], [7.012, 6.582, 7.687], [9.098, 9.586, 15.668], [3.934, 6.487, 6.309], [2.818, 7.629, 9.855], [9.583, 1.3, 7.636], [5.411, 6.386, 5.614], [4.66, 1.943, 6.589], [0.157, 7.94, 5.367], [6.974, 6.236, 6.086], [9.933, 10.205, 12.256], [3.136, 1.901, 9.895], [4.438, 1.739, 10.834], [1.915, 0.639, 7.824], [9.534, 1.0, 6.032], [1.792, 3.168, 7.954], [2.84, 7.321, 5.449], [8.152, 7.243, 8.647], [7.395, 0.229, 8.251], [2.162, 9.77, 5.564], [4.149, 7.168, 7.75], [7.429, 4.682, 5.768], [3.195, 5.057, 6.534], [1.643, 8.293, 5.946], [4.357, 3.584, 13.877], [6.688, 2.681, 13.101], [9.048, 9.944, 5.765], [7.467, 2.858, 7.681], [8.477, 0.717, 19.071], [4.01, 0.957, 12.202], [6.066, 8.112, 10.395], [4.41, 3.12, 7.678], [1.981, 0.748, 6.179], [3.201, 0.026, 13.304], [0.646, 1.602, 9.914], [5.425, 9.092, 9.246], [2.161, 9.638, 12.397], [7.337, 3.072, 6.073], [9.196, 7.953, 7.619], [1.437, 8.235, 7.543], [0.618, 9.195, 11.915], [7.813, 5.708, 15.929], [3.416, 0.818, 19.312], [2.258, 0.527, 23.205], [0.506, 6.926, 23.629], [5.507, 9.884, 17.868], [2.262, 9.774, 21.621], [9.255, 9.32, 17.244], [5.759, 9.781, 21.618], [9.257, 0.528, 23.203], [5.759, 7.254, 21.818], [9.42, 9.356, 19.266], [5.758, 0.531, 23.202], [4.053, 8.494, 19.918], [7.332, 3.041, 19.93], [5.758, 2.004, 21.812], [5.715, 9.346, 15.746], [7.51, 8.368, 22.101], [7.509, 4.485, 23.574], [5.758, 5.78, 23.206], [0.51, 3.113, 22.103], [4.01, 4.485, 23.578], [9.277, 7.186, 18.616], [5.953, 6.254, 16.43], [2.283, 3.053, 19.058], [10.435, 2.359, 17.31], [6.92, 7.958, 17.065], [0.506, 2.872, 19.979], [0.104, 6.145, 16.642], [0.509, 4.483, 23.574], [9.259, 7.249, 21.808], [5.807, 7.362, 14.703], [7.512, 6.928, 23.628], [7.38, 8.764, 19.894], [7.509, 3.118, 22.1], [2.259, 7.246, 21.815], [2.655, 10.069, 16.974], [4.007, 8.366, 22.105], [9.278, 2.552, 18.999], [7.509, 9.736, 23.576], [0.507, 9.733, 23.572], [8.606, 4.029, 17.842], [2.259, 1.996, 21.814], [0.566, 0.07, 19.056], [4.951, 0.71, 15.81], [4.006, 6.926, 23.633], [5.793, 4.032, 18.964], [9.26, 1.999, 21.814], [5.611, 2.186, 18.011], [4.095, 3.474, 19.86], [0.703, 6.534, 18.569], [4.008, 3.117, 22.103], [5.762, 8.094, 18.936], [0.804, 3.067, 15.081], [2.251, 9.666, 19.466], [2.258, 5.777, 23.207], [5.758, 4.532, 21.62], [4.008, 1.676, 23.629], [4.01, 9.735, 23.578], [1.217, 1.37, 16.044], [7.508, 1.678, 23.627], [9.256, 9.777, 21.618], [2.251, 5.719, 13.617], [0.727, 6.741, 14.418], [9.26, 4.526, 21.617], [0.508, 1.675, 23.632], [1.752, 4.876, 18.619], [9.578, 4.032, 16.034], [4.328, 7.889, 16.756], [9.258, 5.779, 23.201], [0.595, 8.218, 20.007], [0.509, 8.363, 22.1], [2.261, 4.525, 21.622], [2.02, 3.444, 13.237], [2.051, 7.92, 18.028], [8.802, 7.129, 16.818], [8.05, 6.453, 13.226], [8.379, 2.744, 15.217], [6.288, 0.725, 19.731], [8.7, 1.332, 13.284], [4.127, 0.921, 17.522], [5.321, 4.441, 16.898], [4.221, 9.461, 14.045], [9.291, 8.027, 15.108], [10.216, 2.659, 12.142], [2.701, 2.236, 17.222], [4.232, 7.222, 13.014], [6.044, 2.685, 15.548], [6.03, 8.37, 11.958], [9.426, 5.881, 11.608], [5.869, 6.116, 18.644], [9.863, 5.269, 14.303], [2.067, 7.97, 15.341]]}, "structure_after_r2SCAN": {"cell_angstrom": [10.5, 10.5, 29.0], "elements": "O O O O Si O O Si O Si O Si O O O O O Si Si O O Si Si Si O Si O O O Si O O O Si Si O O O Si O Si O O Si O Si O O Si O O O O O Si O O O O O O Si O Si Si O O O Si O O Si O O Hf O O O O O Hf O Hf Hf O O O Hf Hf O Hf Hf O O Hf Hf O O O O O O O O O Hf O O Hf Hf O O O O O O O Hf O O O Hf Hf Hf O Hf Hf O O O Hf O O O Hf O O O Hf O Hf O Hf O La O Ga La O La La Ga O O O O O La La O O O O O", "tags": "11101010110011101010101001111111010100000111000000000001100111001111000111221212221211212222211111112212122121221211212111211122221221122111212211111111111111111111", "positions_angstrom": [[2.339, 1.106, 14.159], [7.616, 8.038, 9.924], [5.939, 5.374, 12.574], [5.884, 2.443, 5.639], [10.065, 2.65, 10.497], [0.564, 1.267, 5.554], [10.144, 0.251, 15.04], [8.22, 1.629, 8.439], [8.741, 5.826, 9.103], [5.5, 3.811, 12.571], [4.979, 0.571, 7.404], [3.121, 4.092, 7.822], [5.186, 6.714, 10.166], [0.706, 9.045, 10.162], [0.39, 7.921, 12.656], [8.508, 2.124, 5.399], [7.553, 10.118, 14.947], [9.2, 8.319, 6.016], [1.343, 7.934, 9.176], [8.0, 7.351, 5.41], [5.611, 1.014, 9.955], [5.835, 0.018, 8.657], [2.772, 8.5, 16.467], [1.862, 1.843, 8.916], [3.276, 1.653, 5.77], [3.881, 6.592, 9.216], [8.602, 2.087, 9.967], [3.339, 5.063, 9.128], [10.469, 4.081, 9.89], [9.967, 5.605, 10.104], [4.829, 3.307, 11.156], [0.635, 6.518, 9.451], [7.012, 6.582, 7.687], [9.053, 9.639, 15.465], [3.934, 6.487, 6.309], [2.824, 7.633, 9.861], [9.583, 1.3, 7.636], [5.411, 6.386, 5.614], [4.66, 1.943, 6.589], [0.157, 7.94, 5.367], [6.974, 6.236, 6.086], [9.966, 10.334, 12.125], [3.146, 1.882, 9.867], [4.456, 1.772, 10.787], [1.915, 0.639, 7.824], [9.534, 1.0, 6.032], [1.792, 3.168, 7.954], [2.84, 7.321, 5.449], [8.152, 7.243, 8.647], [7.395, 0.229, 8.251], [2.162, 9.77, 5.564], [4.149, 7.168, 7.75], [7.429, 4.682, 5.768], [3.195, 5.057, 6.534], [1.643, 8.293, 5.946], [4.349, 3.658, 13.731], [6.694, 2.791, 12.961], [9.048, 9.944, 5.765], [7.467, 2.858, 7.681], [8.483, 0.828, 18.875], [4.055, 1.025, 12.172], [6.045, 8.115, 10.351], [4.41, 3.12, 7.678], [1.981, 0.748, 6.179], [3.188, 0.09, 13.217], [0.65, 1.617, 9.914], [5.423, 9.076, 9.186], [2.185, 9.703, 12.27], [7.337, 3.072, 6.073], [9.196, 7.953, 7.619], [1.437, 8.235, 7.543], [0.626, 9.294, 11.809], [7.757, 5.783, 15.742], [3.382, 0.912, 19.099], [2.232, 0.646, 22.976], [0.48, 7.044, 23.4], [5.476, 9.976, 17.677], [2.236, 9.892, 21.392], [9.163, 9.394, 17.04], [5.733, 9.9, 21.388], [9.232, 0.647, 22.974], [5.733, 7.373, 21.589], [9.399, 9.458, 19.04], [5.732, 0.65, 22.973], [4.013, 8.585, 19.698], [7.301, 3.15, 19.709], [5.732, 2.123, 21.583], [5.699, 9.431, 15.568], [7.484, 8.486, 21.872], [7.483, 4.604, 23.345], [5.732, 5.899, 22.977], [0.484, 3.232, 21.874], [3.984, 4.603, 23.349], [9.251, 7.277, 18.421], [5.9, 6.344, 16.266], [2.253, 3.117, 18.836], [10.406, 2.418, 17.158], [6.885, 8.039, 16.891], [0.494, 2.968, 19.777], [0.091, 6.266, 16.441], [0.483, 4.602, 23.345], [9.233, 7.368, 21.579], [5.767, 7.421, 14.535], [7.486, 7.046, 23.399], [7.365, 8.874, 19.678], [7.484, 3.236, 21.871], [2.233, 7.365, 21.586], [2.651, 10.118, 16.757], [3.982, 8.484, 21.876], [9.259, 2.682, 18.833], [7.483, 9.854, 23.347], [0.481, 9.852, 23.343], [8.697, 4.222, 17.712], [2.233, 2.115, 21.584], [0.567, 0.129, 18.712], [4.961, 0.806, 15.616], [3.981, 7.045, 23.404], [5.741, 4.149, 18.792], [9.234, 2.118, 21.585], [5.564, 2.289, 17.827], [4.041, 3.581, 19.652], [0.675, 6.605, 18.368], [3.982, 3.236, 21.874], [5.738, 8.181, 18.758], [0.781, 3.104, 14.948], [2.235, 9.745, 19.231], [2.232, 5.896, 22.978], [5.732, 4.651, 21.39], [3.982, 1.795, 23.4], [3.984, 9.853, 23.349], [1.172, 1.397, 15.926], [7.482, 1.797, 23.398], [9.23, 9.896, 21.389], [2.205, 5.781, 13.429], [0.683, 6.797, 14.253], [9.234, 4.645, 21.388], [0.483, 1.793, 23.403], [1.706, 4.928, 18.347], [9.594, 4.098, 15.88], [4.317, 7.955, 16.599], [9.232, 5.898, 22.972], [0.574, 8.327, 19.787], [0.484, 8.481, 21.871], [2.235, 4.644, 21.393], [2.005, 3.496, 13.123], [2.024, 7.97, 17.812], [8.756, 7.19, 16.639], [7.963, 6.502, 13.126], [8.356, 2.823, 15.112], [6.286, 0.831, 19.506], [8.683, 1.421, 13.176], [4.113, 1.002, 17.317], [5.257, 4.543, 16.738], [4.189, 9.521, 13.956], [9.242, 8.083, 14.911], [10.218, 2.747, 12.088], [2.688, 2.302, 17.01], [4.116, 7.29, 12.918], [6.023, 2.79, 15.402], [5.969, 8.431, 11.894], [9.428, 5.895, 11.561], [5.845, 6.206, 18.477], [9.842, 5.32, 14.169], [2.095, 7.99, 15.125]]}, "run_times": ["melt and quench of 2 cells with the learned potential PET-MAD, 64 runs (164 atoms): 2,234 to 7,259 s each on 4 vCPUs (AMD EPYC, Intel Xeon).", "r²SCAN relaxation, 128 runs (164 atoms): 120 to 1,363 s each on 16 vCPUs (AMD EPYC, Intel Xeon).", "HSE06 single point, 4 runs (164 atoms): 431 to 812 s each on 16 vCPUs (AMD EPYC, Intel Xeon)."]}